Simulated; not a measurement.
{"formula": "BaSrVF6", "space_group": "P-31c", "property": "electric field gradients and quadrupole couplings", "method": {"name": "r²SCAN+U (U = 1 eV on V)", "program": "dft", "known_error": "In our tests on 74 crystals, none a known magnet or with a U, 83 quadrupole couplings lay typically 10% from the measured ones, but small ones can be far off, and in four salts with nearly degenerate d orbitals Fe's Mössbauer splittings were mostly 1.6 to 3 times too large."}, "notes": ["The gradients are for atoms at rest. Vzz is the tensor's principal value of largest size. A coupling is the size of eQVzz/h, for the isotope's tabulated quadrupole moment Q (Stone, IAEA, INDC(NDS)-0833, 2021).", "The gradients are those of the magnetic state, whose order, uneven filling of the orbitals or slight distortion can give a site a gradient or an asymmetry that the structure's symmetry forbids. Where it makes a site's atoms differ, the largest is given. An NQR line leaves out the hyperfine field of that order, which would split it.", "The remaining notes are on the crystal's structure and ground state.", "In our tests on five chlorides and bromides, the gap in r²SCAN with a U was up to 1.5 eV too narrow. We have tested no fluoride, whose gap may be several eV too narrow.", "r²SCAN+U can choose the wrong magnetic order, or give one to a crystal that really has none."], "caution": "The crystal's structure or ground state is in some doubt; see the notes after the results.", "values": {"sites": {"Ba": {"Vzz_1e21_V_per_m2": -0.75, "asymmetry": 0.0, "isotope": "137Ba", "quadrupole_coupling_size_MHz": 4.26, "highest_NQR_line_MHz": 2.13}, "Sr": {"Vzz_1e21_V_per_m2": 6.65, "asymmetry": 0.0, "isotope": "87Sr", "quadrupole_coupling_size_MHz": 49.0, "highest_NQR_line_MHz": 8.17}, "V": {"Vzz_1e21_V_per_m2": 0.14, "asymmetry": 0.0, "Vzz_axis": "along c", "isotope": "51V", "quadrupole_coupling_size_MHz": 0.177, "highest_NQR_line_MHz": 0.038}, "F": {"Vzz_1e21_V_per_m2": 3.85, "asymmetry": 0.33}}}, "structure": {"cell": {"a": 5.943, "c": 10.785}, "sites": [["Ba", "2b", 0, 0, 0], ["Sr", "2c", "1/3", "2/3", 0.25], ["V", "2d", "2/3", "1/3", 0.25], ["F", "12i", 0.0394, 0.3748, 0.6416]], "relaxed_in": "r²SCAN+U (U = 1 eV on V)", "starting_structure": "a calculated one from the Alexandria database"}, "ground_state": {"method": "r²SCAN+U", "program": "dft", "energy_above_hull_meV_per_atom": 101, "magnetic_order": "ferromagnetic", "kind_of_order_is_decided_in_this_method": false}, "notes_on_the_results": {"notes": ["By Löwdin's projections, V's d orbitals hold 3.49 electrons, and dxy + dx²−y² − (dxz + dyz)/2 − dz² is −0.01, with z along the axis of Vzz. These counts move charge from anions to cations, so they compare only between sites with like neighbours, and to about 0.03 electron. A positive imbalance makes Vzz more positive, but uneven p orbitals, which aren't counted, often outweigh it.", "The remaining notes are on the crystal's structure and ground state.", "The magnetic order is undecided, since the lowest states are too close to rank with confidence.", "The gap depends on the order: in r²SCAN+U and on the same k-points, another state, with opposed spins and no net moment, has a gap that is 0.09 eV wider."]}, "run_times": {"this_property": ["r²SCAN+U single point with electric field gradients (18 atoms, 150 k-points, spin-polarised): 20 s on 16 vCPUs (AMD EPYC).", "r²SCAN+U single point (18 atoms, 150 k-points, spin-polarised): 27 s on 16 vCPUs (AMD EPYC).", "Together these used 13 vCPU-minutes."]}}